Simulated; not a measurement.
{"series": "Hf_W in monolayer WS₂", "what_changes": "the biaxial strain", "about": "These values are gathered from the members' own records, and the series may have further members that aren't given here. A pair of members is compared in the methods that have both. The methods disagree on it if two put it in opposite orders, each by more than any stated margin, and it's otherwise too close to tell if one is within that margin. Signs are counted likewise. A percentage is null where the mean size is within the margin. Agreement between methods doesn't show that they're right.", "quantities": [{"quantity": "the neutral defect's formation energy, with every element from its own phase, in eV", "methods_and_checks": ["Plane-wave DFT, of single defects or pairs in free-standing monolayers, in cells of 72 to 252 sites at Γ, with no spin–orbit coupling. Each charge's lowest shape and spin was searched for, and charged cells are corrected to a lone defect. HSE06, r²SCAN+rVV10 and rev-vdW-DF2 are relaxed on their own lattices. The screened hybrid, whose exact exchange follows the sheet's screening, is a single point on HSE06's structure. X_Y is X on a site of Y, v a vacancy, ad an adatom and i an interstitial. The levels missed their lab check, by about 15% of the gap against 12 that were measured on substrates, and ordered those no better than chance. HSE06's type of doping was right in 24 of 26 cases. No formation energy was checked against a measurement."], "members": [{"member": "-2%", "HSE06": 0.27, "r²SCAN+rVV10": -0.06, "rev-vdW-DF2": 0.15}, {"member": "0%", "HSE06": -0.29, "r²SCAN+rVV10": -0.6, "rev-vdW-DF2": -0.35}, {"member": "+2%", "HSE06": -0.93, "r²SCAN+rVV10": -1.26, "rev-vdW-DF2": -0.97}, {"member": "+4%", "HSE06": -1.6, "r²SCAN+rVV10": -1.91, "rev-vdW-DF2": -1.58}], "agreement": {"margin": 0.1, "all methods": {"on_each_member's_sign": {"agree": 3, "disagree": 0, "too_close_to_tell": 1}, "on_each_pair's_order": {"agree": 6, "disagree": 0}}, "r²SCAN+rVV10 against HSE06": {"on_each_member's_sign": {"agree": 3, "disagree": 0, "too_close_to_tell": 1}, "on_each_pair's_order": {"agree": 6, "disagree": 0}, "mean_difference": -0.32, "mean_absolute_difference_as_percent_of_the_mean_size": 41.4, "mean_absolute_difference_in_changes_between_members_as_percent_of_their_mean_size": 1.3}, "rev-vdW-DF2 against HSE06": {"on_each_member's_sign": {"agree": 4, "disagree": 0}, "on_each_pair's_order": {"agree": 6, "disagree": 0}, "mean_difference": -0.05, "mean_absolute_difference_as_percent_of_the_mean_size": 7.8, "mean_absolute_difference_in_changes_between_members_as_percent_of_their_mean_size": 7.0}}}, {"quantity": "the (+1/0) level, in eV above the middle of each method's own gap", "methods_and_checks": ["Plane-wave DFT, of single defects or pairs in free-standing monolayers, in cells of 72 to 252 sites at Γ, with no spin–orbit coupling. Each charge's lowest shape and spin was searched for, and charged cells are corrected to a lone defect. HSE06, r²SCAN+rVV10 and rev-vdW-DF2 are relaxed on their own lattices. The screened hybrid, whose exact exchange follows the sheet's screening, is a single point on HSE06's structure. X_Y is X on a site of Y, v a vacancy, ad an adatom and i an interstitial. The levels missed their lab check, by about 15% of the gap against 12 that were measured on substrates, and ordered those no better than chance. HSE06's type of doping was right in 24 of 26 cases. No formation energy was checked against a measurement."], "members": [{"member": "-2%", "note": "HSE06's gap is 2.55 eV. The defect overlaps its images, so this value depends on the cell's size. In r²SCAN+rVV10 it moves by -0.14 eV from Γ to the zone's boundary.", "HSE06": -1.38, "screened hybrid": -1.34, "r²SCAN+rVV10": -1.25, "rev-vdW-DF2": -1.17}, {"member": "0%", "note": "HSE06's gap is 2.36 eV. The defect overlaps its images, so this value depends on the cell's size. In r²SCAN+rVV10 it moves by -0.15 eV from Γ to the zone's boundary.", "HSE06": -1.27, "screened hybrid": -1.24, "r²SCAN+rVV10": -1.18}, {"member": "+2%", "note": "HSE06's gap is 1.87 eV.", "HSE06": -1.19, "screened hybrid": -1.17}, {"member": "+4%", "note": "No such level was found in or near the gap."}], "agreement": {"margin": 0.1, "all methods": {"on_each_member's_sign": {"agree": 3, "disagree": 0}, "on_each_pair's_order": {"agree": 1, "disagree": 0, "too_close_to_tell": 2}}, "screened hybrid against HSE06": {"on_each_member's_sign": {"agree": 3, "disagree": 0}, "on_each_pair's_order": {"agree": 1, "disagree": 0, "too_close_to_tell": 2}, "mean_difference": 0.03, "mean_absolute_difference_as_percent_of_the_mean_size": 2.3, "mean_absolute_difference_in_changes_between_members_as_percent_of_their_mean_size": 10.5}, "r²SCAN+rVV10 against HSE06": {"on_each_member's_sign": {"agree": 2, "disagree": 0}, "on_each_pair's_order": {"agree": 0, "disagree": 0, "too_close_to_tell": 1}, "mean_difference": 0.11, "mean_absolute_difference_as_percent_of_the_mean_size": 8.3, "mean_absolute_difference_in_changes_between_members_as_percent_of_their_mean_size": 36.4}}}, {"quantity": "the (0/-1) level, in eV above the middle of each method's own gap", "methods_and_checks": ["Plane-wave DFT, of single defects or pairs in free-standing monolayers, in cells of 72 to 252 sites at Γ, with no spin–orbit coupling. Each charge's lowest shape and spin was searched for, and charged cells are corrected to a lone defect. HSE06, r²SCAN+rVV10 and rev-vdW-DF2 are relaxed on their own lattices. The screened hybrid, whose exact exchange follows the sheet's screening, is a single point on HSE06's structure. X_Y is X on a site of Y, v a vacancy, ad an adatom and i an interstitial. The levels missed their lab check, by about 15% of the gap against 12 that were measured on substrates, and ordered those no better than chance. HSE06's type of doping was right in 24 of 26 cases. No formation energy was checked against a measurement."], "members": [{"member": "-2%", "note": "HSE06's gap is 2.55 eV.", "HSE06": -0.47, "screened hybrid": -0.44, "r²SCAN+rVV10": -0.37, "rev-vdW-DF2": -0.33}, {"member": "0%", "note": "HSE06's gap is 2.36 eV.", "HSE06": -0.33, "screened hybrid": -0.31, "r²SCAN+rVV10": -0.27, "rev-vdW-DF2": -0.29}, {"member": "+2%", "note": "HSE06's gap is 1.87 eV.", "HSE06": -0.17, "screened hybrid": -0.15, "r²SCAN+rVV10": -0.1, "rev-vdW-DF2": -0.08}, {"member": "+4%", "note": "HSE06's gap is 1.38 eV.", "HSE06": -0.02, "screened hybrid": 0.0, "r²SCAN+rVV10": 0.06, "rev-vdW-DF2": 0.07}], "agreement": {"margin": 0.1, "all methods": {"on_each_member's_sign": {"agree": 2, "disagree": 0, "too_close_to_tell": 2}, "on_each_pair's_order": {"agree": 5, "disagree": 0, "too_close_to_tell": 1}}, "screened hybrid against HSE06": {"on_each_member's_sign": {"agree": 3, "disagree": 0, "too_close_to_tell": 1}, "on_each_pair's_order": {"agree": 6, "disagree": 0}, "mean_difference": 0.0225, "mean_absolute_difference_as_percent_of_the_mean_size": 9.1, "mean_absolute_difference_in_changes_between_members_as_percent_of_their_mean_size": 2.0}, "r²SCAN+rVV10 against HSE06": {"on_each_member's_sign": {"agree": 2, "disagree": 0, "too_close_to_tell": 2}, "on_each_pair's_order": {"agree": 5, "disagree": 0, "too_close_to_tell": 1}, "mean_difference": 0.0775, "mean_absolute_difference_as_percent_of_the_mean_size": 31.3, "mean_absolute_difference_in_changes_between_members_as_percent_of_their_mean_size": 8.6}, "rev-vdW-DF2 against HSE06": {"on_each_member's_sign": {"agree": 2, "disagree": 0, "too_close_to_tell": 2}, "on_each_pair's_order": {"agree": 5, "disagree": 0, "too_close_to_tell": 1}, "mean_difference": 0.09, "mean_absolute_difference_as_percent_of_the_mean_size": 36.4, "mean_absolute_difference_in_changes_between_members_as_percent_of_their_mean_size": 19.9}}}]}